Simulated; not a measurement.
{"formula": "Zr7S12", "space_group": "P-1", "property": "relaxed structure and formation energy", "method": {"name": "r²SCAN", "program": "dft", "known_error": "On compounds other than oxides and halides in our tests, it missed measured formation enthalpies by 0.06 eV per atom and volumes by 1.6% on average. Its competing phases and elements may have used any of our builds. Put on one zero, their energies agreed within 0.13 meV per atom in nine of ten, but about one magnetic run in fifty ended in another state."}, "notes": ["A learned potential took the relaxation's first steps, and DFT finished it. No distortion of lower symmetry was looked for, except any that an order of spins or orbitals brings, so the crystal may be unstable against one.", "The hull is built from a list of measured and predicted phases of these elements, in the same method. Most of those were relaxed by a learned potential and then loosely by DFT, which in a few left the potential's cell as it was.", "In our tests the cohesive energies of 22 transition metals missed by 0.4 eV per atom on average, and a compound carries its elements' errors in proportion.", "The states at the Fermi level are averaged over about 0.1 eV.", "A label such as Zr1 counts that element's sites, in the structure's order.", "The formation energy is relative to ω-Zr (lower in r²SCAN than its usual form) and orthorhombic S₈.", "Our list of phases has no other structure of this formula, so none was compared."], "values": {"formation_energy_eV_per_atom": -1.824, "energy_above_hull_meV_per_atom": 10, "cohesive_energy_eV_per_atom": 5.79, "band_gap_eV": 0.0, "states_at_fermi_level_per_eV_per_atom": 0.34, "unenhanced_sommerfeld_coefficient_mJ_per_K2_per_mol_of_atoms": 0.8, "density_g_per_cm3": 4.05, "volume_Å3_per_atom": 22.1, "magnetic_order": "none", "dimensions_of_bonding": 3, "is_polar": false, "nearest_neighbours_Å": {"Zr–S": 2.49}, "neighbours": {"Zr1, Zr2, Zr3, Zr4, Zr5, Zr6, Zr7 and Zr8": "6 S at 2.49 to 2.70 Å [ZrS₆ octahedron, angles 83 to 97°]", "S1, S9 and S12": "4 Zr at 2.49 to 2.67 Å", "S2, S4, S5, S6, S8 and S11": "3 Zr at 2.52 to 2.61 Å", "S3, S7 and S10": "4 Zr at 2.59 to 2.70 Å"}, "shortest_distances_of_other_pairs_Å": {"Zr–Zr": 3.36}, "lowest_mixture_of_other_formulas": [{"formula": "Zr5S8", "space_group": "R-3m", "share_of_atoms": 0.684, "formation_energy_eV_per_atom": -1.854, "structure_is_by_analogy": true}, {"formula": "ZrS2", "space_group": "P-3m1", "share_of_atoms": 0.316, "formation_energy_eV_per_atom": -1.793, "structure_is_from": "the Materials Project"}], "energy_above_that_mixture_meV_per_atom": 10}, "structure": {"cell": {"a": 7.314, "b": 9.64, "c": 12.302, "alpha": 80.42, "beta": 89.78, "gamma": 79.12}, "sites": [["Zr", "1a", 0, 0, 0], ["Zr", "1d", 0.5, 0, 0], ["Zr", "2i", 0.0787, 0.6673, 0.4964], ["Zr", "2i", 0.1688, 0.3264, 0.9979], ["Zr", "2i", 0.2527, 1.0034, 0.5008], ["Zr", "2i", 0.3184, 0.7253, 0.7342], ["Zr", "2i", 0.3344, 0.6669, 0.0116], ["Zr", "2i", 0.4185, 0.3392, 0.4985], ["S", "2i", 0.0301, 0.8635, 0.6264], ["S", "2i", 0.0578, 0.7524, 0.1242], ["S", "2i", 0.1109, 0.5846, 0.8796], ["S", "2i", 0.1311, 0.4704, 0.3781], ["S", "2i", 0.2011, 0.1964, 0.6212], ["S", "2i", 0.2287, 0.0841, 0.1206], ["S", "2i", 0.273, 0.9118, 0.8759], ["S", "2i", 0.2995, 0.8029, 0.383], ["S", "2i", 0.3639, 0.5223, 0.6289], ["S", "2i", 0.4027, 0.4107, 0.1259], ["S", "2i", 0.4341, 0.2487, 0.875], ["S", "2i", 0.4621, 0.1372, 0.3726]], "relaxed_in": "r²SCAN", "before_relaxation": {"source": "a guess, made by putting other elements into another crystal's structure, and relaxing or resizing it with learned potentials", "space_group": "P-1", "cell": {"a": 7.315, "b": 9.669, "c": 12.364, "alpha": 80.3, "beta": 89.79, "gamma": 79.14}, "sites": [["Zr", "1a", 0, 0, 0], ["Zr", "1d", 0.5, 0, 0], ["Zr", "2i", 0.08, 0.6667, 0.4981], ["Zr", "2i", 0.1697, 0.3255, 0.9978], ["Zr", "2i", 0.2507, 0.9988, 0.502], ["Zr", "2i", 0.3179, 0.7272, 0.7345], ["Zr", "2i", 0.3345, 0.6666, 0.0102], ["Zr", "2i", 0.4168, 0.332, 0.5], ["S", "2i", 0.0284, 0.8621, 0.6273], ["S", "2i", 0.0574, 0.7526, 0.1236], ["S", "2i", 0.1097, 0.5845, 0.8798], ["S", "2i", 0.134, 0.4709, 0.3792], ["S", "2i", 0.2007, 0.1947, 0.6209], ["S", "2i", 0.2287, 0.0829, 0.1199], ["S", "2i", 0.2728, 0.9111, 0.8764], ["S", "2i", 0.2993, 0.8041, 0.3813], ["S", "2i", 0.3676, 0.5247, 0.6267], ["S", "2i", 0.402, 0.4096, 0.1256], ["S", "2i", 0.435, 0.2469, 0.8755], ["S", "2i", 0.4608, 0.1372, 0.3731]]}}, "notes_on_the_results": {"notes": ["Through its 6 S, each Zr shares a face with 0 to 1 Zr, edges with 3 to 7 Zr, and corners with 0 to 9 Zr (Zr–S–Zr 132 to 175°).", "The relaxed crystal is itself among the listed phases, one built by analogy with a form of Ti₇S₁₂.", "No lower state came from starting with parallel or opposed spins."]}, "run_times": {"relaxation_and_ground_state": ["The learned potential PET-MAD, first guess at the structure, which DFT may not use (38 atoms): 12 s on 4 vCPUs (AMD EPYC).", "r²SCAN single point, 17 runs: from 18 s (38 atoms, 48 k-points, light settings) to 81 s (76 atoms, 30 k-points, spin-polarised, light settings) on 16 vCPUs (AMD EPYC), summing to 10 min.", "r²SCAN relaxation (38 atoms, 60 k-points, 7 steps): 57 s on 16 vCPUs (AMD EPYC).", "r²SCAN single point with band energies (38 atoms, 64 k-points, bands at 184 k-points): 99 s on 16 vCPUs (AMD EPYC).", "Together these used 3.4 vCPU-hours."]}}